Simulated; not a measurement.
{"material": "amorphous Ti₆₁Ge₂₂Nb₁₇ oxide", "nominal_atomic_percent": {"Ge": 7.13, "Nb": 5.51, "O": 67.59, "Ti": 19.77}, "how_its_cells_were_made": "The learned potential PET-MAD-S 1.6 cooled 6 melts of about 101 atoms (starting temperature 2900 to 3400 K) at 65 to 74 K/ps, with its pressure corrected to DFT's, to 45% of their starting temperature, and then to 300 K in a few ps. VASP, in r²SCAN+rVV10 without spin, then relaxed each glass's atoms and volume at 0 K. Springs kept the hot anions from pairing. So fast a quench leaves more disorder than a real glass has, and the composition may really crystallise or unmix.", "cell": "Number 5 of 6. One cell's values scatter about the glass's.", "atoms_in_the_cell": {"Ge": 7, "Nb": 6, "O": 69, "Ti": 20}, "structure": {"method": "A learned potential's quench, last relaxed in r²SCAN+rVV10 by our DFT code.", "cubic_cell_side_angstrom": 10.86, "positions_angstrom": {"Ge": [[10.81, 10.69, 6.03], [8.27, 9.64, 9.04], [4.19, 10.02, 1.1], [7.23, 10.26, 0.93], [3.7, 3.7, 5.68], [4.45, 4.21, 0.28], [1.65, 8.62, 0.32]], "Nb": [[4.31, 5.91, 8.36], [6.03, 8.94, 4.04], [2.68, 9.03, 4.32], [7.46, 2.74, 1.79], [10.73, 7.01, 6.05], [8.91, 5.78, 10.82]], "O": [[6.01, 6.49, 7.76], [10.86, 3.96, 7.56], [0.85, 6.78, 7.71], [7.18, 3.87, 7.16], [9.87, 7.11, 10.04], [0.53, 5.46, 5.34], [4.14, 1.98, 5.55], [9.17, 6.31, 6.87], [8.74, 9.96, 1.66], [2.0, 3.34, 6.3], [7.34, 6.02, 5.21], [5.57, 6.04, 2.85], [5.43, 0.62, 7.77], [9.8, 10.1, 9.78], [4.17, 10.44, 5.09], [3.15, 1.8, 8.08], [3.42, 8.59, 0.53], [1.13, 5.8, 2.67], [6.11, 2.5, 9.24], [7.32, 4.29, 3.23], [8.14, 8.38, 7.91], [5.96, 3.87, 1.11], [1.35, 10.4, 0.43], [10.7, 4.83, 10.39], [1.21, 3.19, 1.33], [3.59, 4.46, 1.78], [4.48, 0.31, 10.69], [1.3, 8.49, 9.41], [2.81, 10.06, 7.43], [10.85, 8.53, 1.22], [7.01, 9.52, 10.22], [3.4, 7.41, 8.03], [7.29, 1.76, 5.89], [8.88, 2.58, 8.49], [6.48, 8.51, 5.79], [3.27, 4.49, 4.15], [2.2, 4.94, 8.96], [7.27, 6.34, 0.78], [5.82, 9.56, 1.74], [8.84, 3.67, 0.85], [0.66, 2.42, 9.45], [0.6, 3.34, 3.8], [8.24, 5.11, 9.21], [7.39, 7.97, 3.24], [9.94, 1.36, 0.12], [9.15, 3.92, 5.67], [0.14, 9.02, 6.75], [8.39, 1.9, 3.18], [8.2, 0.37, 8.24], [0.01, 0.61, 2.53], [1.74, 8.39, 2.95], [0.17, 0.59, 7.63], [3.65, 2.97, 10.27], [7.07, 1.17, 0.84], [10.71, 1.65, 5.34], [9.2, 10.43, 5.32], [4.67, 5.64, 10.19], [10.28, 7.71, 4.3], [3.59, 10.56, 2.65], [6.55, 10.78, 3.98], [5.44, 4.1, 5.01], [4.36, 8.17, 3.85], [2.68, 1.96, 3.38], [4.13, 4.44, 7.23], [5.44, 2.29, 3.0], [1.38, 10.63, 4.86], [2.07, 7.94, 5.65], [9.38, 6.22, 2.05], [1.65, 6.76, 0.22]], "Ti": [[0.13, 3.64, 5.63], [0.81, 6.32, 9.6], [1.9, 4.25, 2.75], [8.05, 0.77, 4.62], [0.94, 1.43, 3.76], [5.08, 4.37, 3.12], [7.3, 4.26, 5.25], [7.13, 1.96, 7.81], [3.93, 0.5, 6.79], [4.54, 1.58, 9.4], [7.33, 7.2, 6.77], [4.27, 1.14, 3.75], [1.79, 3.32, 8.26], [1.85, 8.56, 7.69], [10.45, 10.53, 0.98], [10.75, 3.08, 0.22], [0.0, 7.26, 2.63], [8.96, 4.31, 7.71], [10.0, 1.05, 9.01], [7.43, 6.24, 2.58]]}}, "density": {"method": "The volume that VASP's r²SCAN+rVV10 gave after the learned potential's quench.", "known_error": "It was 4% from the measured density (root mean square) in 45 oxide glasses and dense films.", "g_per_cm3": 4.05}, "thermal_conductivity": {"method": "Calculated by the harmonic theory of Allen and Feldman, in r²SCAN+rVV10 without spin, by our plane-wave PAW DFT code. That relaxed the cell's atoms again at its volume, to 0.003 eV/Å, and found its force constants by perturbation theory, at 500 eV and Γ. They were interpolated to 4×4×4 wavevectors, with the long-ranged forces of the Born charges. A mode's diffusivity sums its couplings to the others by the heat flux, and we gave that sum's delta function a Gaussian's standard deviation of 1.2 meV, which is four spacings of the lower half of the modes. The modes have Bose–Einstein statistics, and the structure is frozen at every temperature. Anharmonicity, the long free paths of sound waves, any electrons' heat and a film's interfaces are left out.", "known_error": "It usually reads low, and it failed its check on films. For about 55 bulk oxide glasses at room temperature, it gave a median 0.8 of the measured value, and 0.65 to 1.1 for eight in ten. About a quarter of those were measured as diffusivities, which we multiplied by our own heat capacities. For 19 oxide and nitride films the median was 0.8 too, but that range was 0.5 to 1.6, and it predicted the changes between one laboratory's films no better than assuming none. In–Zn and In–Ga–Zn oxides read 0.45 to 0.75, and no oxide of Hf or Zr could be checked. Other temperatures are nearly unchecked, and the cold values can be much lower still, as Si₃N₄'s was at 100 K.", "at_300_k_w_per_m_k": 0.953, "along_x_y_and_z_at_300_k_w_per_m_k": [0.966, 0.901, 0.993], "by_temperature_w_per_m_k": {"100 K": 0.462, "150 K": 0.65, "200 K": 0.784, "250 K": 0.882, "300 K": 0.953, "400 K": 1.05, "500 K": 1.1, "600 K": 1.13}}, "dielectric_response": {"method": "Perturbation theory in r²SCAN+rVV10 by our DFT code, on a shifted 2×2×2 mesh, with the ions' part from the harmonic modes at Γ. One soft mode can dominate that part in a cell.", "known_error": "These weren't themselves checked against measurements. In 356 oxide cells both constants were a median 2% above those of a method in VASP, whose static constant erred by about 25% against measured oxides. That one was 1.6 to 1.8 times too high for five of nine films with much La or Zr, and only 0.4 to 0.6 of the four highest measured constants, those of Nb₂O₅, SrTa₂O₆, LaLuO₃ and a bismuth borate.", "electronic_dielectric_constant": 4.64, "static_dielectric_constant": 19.4, "mean_born_charges_e": {"Ge": 4.18, "Nb": 6.1, "O": -2.43, "Ti": 5.08}}, "run_times": ["r²SCAN+rVV10 relaxation, perturbation theory with a field and Allen–Feldman sums in our DFT code (102 atoms): 620 s on 16 vCPUs (AMD EPYC)."]}